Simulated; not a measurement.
{"subject": "a clean grain boundary", "material": "Re (hcp)", "boundary": "(31-42) twin boundary", "method": "Plane-wave PAW DFT in our DFT code, at 0 K, without vibrations or spin–orbit coupling. The cell is a periodic bicrystal of 150 atoms, with two equivalent boundaries about 12 Å apart. r²SCAN relaxed its atoms (to 0.01 eV/Å, from a shaken start in place of the program's test for saddles) and its third vector, with the other two held at r²SCAN's bulk lattice. The boundary's energy is the bicrystal's excess over the perfect crystal, on the same k-points in the plane. The work of separation is the energy to part one boundary into two faces in the same repeat, so it has no plastic work and no larger reconstruction. The faces are as the cut leaves them, and may keep part of the boundary. r²SCAN relaxed the faces on a coarser mesh, and their energy is on the bicrystal's. The values in PBEsol and RPBE are single points on r²SCAN's structures, scaled evenly to each method's own bulk volume. The bicrystal's mesh has 36 k-points, a Gaussian smearing of 0.15 eV is extrapolated to none, and the smooth cutoff's middle is 450 eV in r²SCAN, 450 eV in PBEsol and 450 eV in RPBE. The search for lower electronic states was on for these energies.", "search": "Potentials only proposed the structures. 686 trials, many with annealing, varied the grains' slide and the boundary's number of atoms, in repeats of up to 2 coincidence cells. Most ran on the learned potential NEP89, and the learned potential PET-MAD ranked the best. The first two searches, which were independent, ended on the same energy. r²SCAN relaxed 5 candidates, and this is the lowest that ended soundly, or the simplest within 0.003 J/m² plus 0.7% of it. The cut is the weakest that the potential found among 136 flat and wavy ones, with the two weakest compared in r²SCAN.", "lab_check": "This sort missed its lab check, of clean boundaries in metals. The median of three of our higher-energy boundaries stood for a polycrystal. The energies were measured hot, and ours are at 0 K. Works of separation are unchecked.", "our_tests": "These are of samples from all our crystals. Of 62 boundaries searched again, about three times as long and from other seeds, 4 fell by 3 to 5% in energy and no other by over 1%. In 30, grains 1.7 times as thick changed the energy by 1.3% on average (at most 6.5%), and the excess volume by 0.03 Å (10% of its mean). Relaxing 13 again, with no symmetry and the program's own tolerances and test for saddles, left 12 within 0.5%, while one grain of the other transformed. On six, VASP's r²SCAN was within 3% of our DFT code's in the work of separation, and in the energy within 4%, or 0.003 J/m² for a twin of 0.02.", "doubts": ["Some of these results are doubtful; see the notes after them."], "geometry": {"relation": "The upper grain is the lower one turned by 180° about the boundary's normal.", "disorientation_deg": 43, "lower_grain's_directions": {"x": "[1-10-1]"}, "r²SCAN_lattice_constants_A": [2.758, 2.758, 4.462], "in_series": ["twins by 180° about the boundary's normal"]}, "boundary_energy_J_m2": {"r²SCAN": 1.71, "PBEsol": 1.953, "RPBE": 1.69}, "work_of_separation_J_m2": {"r²SCAN": 5.5, "PBEsol": 5.69, "RPBE": 4.7}, "agreement": "The methods agree on the sign of the boundary's energy, and span 15% of r²SCAN's value. The methods agree on the sign of the work of separation, and span 18% of r²SCAN's value.", "r²SCAN_plain_faces": {"about": "r²SCAN relaxed the perfect crystal's slab, 14 Å thick or more and in its smallest repeat, at the flat cut on this plane that the potential found weakest. Where the grains' planes differ, it's the mean of their two slabs. The work to those faces is the work of that cleaving less the boundary's energy.", "work_of_cleaving_the_perfect_crystal_J_m2": 7.2, "work_of_separation_to_those_faces_J_m2": 5.49}, "r²SCAN_form": {"about": "A bond joins atoms within 3.32 Å. An atom is disturbed if its nearest shells, of twelve or more atoms, lie, as a root mean square, over a tenth of the shortest bond from their places in either grain. A hole's radius is the distance from its middle to the nearest nucleus. Counts are for one boundary.", "excess_volume_A3_per_A2": 0.25, "repeat_in_coincidence_cells": 2, "repeat's_area_A2": 92.6, "the_boundary's_plane_is": "no mirror or glide plane", "disturbed_atoms_per_nm2": 49.7, "net_bonds_missing_per_nm2": 3.2, "bonds_cut_in_separation_per_nm2": 54.0, "shortest_distances_A": {"bicrystal": {"Re–Re": 2.44}, "bulk": {"Re–Re": 2.74}}, "roomiest_hole's_radius_A": {"bicrystal": 2.23, "bulk": 1.94}}, "r²SCAN_sites": {"about": "The 12 most disturbed of the boundary's unlike sites, and then the bulk's.", "columns": ["element", "height_over_the_boundary_A", "in_each_repeat", "bonds", "shortest_bond_A", "mean_bond_A", "voronoi_volume_A3", "bader_charge_e"], "rows": [["Re", 0.33, 1, 10, 2.44, 2.8, 16.1, -0.01], ["Re", -0.08, 1, 11, 2.5, 2.7, 14.2, -0.12], ["Re", -0.31, 1, 12, 2.44, 2.82, 15.5, 0.01], ["Re", -0.32, 1, 11, 2.54, 2.8, 16.0, 0.01], ["Re", 0.83, 1, 13, 2.44, 2.85, 15.1, -0.03], ["Re", -1.96, 1, 11, 2.53, 2.74, 14.6, -0.11], ["Re", 1.0, 1, 13, 2.61, 2.87, 16.1, 0.02], ["Re", -0.69, 1, 12, 2.54, 2.83, 15.5, 0.05], ["Re", -1.03, 1, 13, 2.56, 2.88, 16.2, 0.04], ["Re", 0.57, 1, 11, 2.55, 2.75, 15.3, -0.02], ["Re", -0.67, 1, 12, 2.53, 2.8, 15.2, 0.03], ["Re", 0.79, 1, 13, 2.48, 2.82, 15.0, -0.03], ["Re", "bulk", null, 12, 2.74, 2.75, 14.7, 0.0]]}, "r²SCAN_other_forms": [{"repeat_in_coincidence_cells": 1, "boundary_energy_J_m2": 1.766, "excess_volume_A3_per_A2": 0.22}, {"repeat_in_coincidence_cells": 1, "boundary_energy_J_m2": 1.782, "excess_volume_A3_per_A2": 0.2}], "r²SCAN_structure": {"about": "The relaxed bicrystal, in Cartesian Å. One boundary lies at z = 12.16, and the other at about 0.", "cell": [[13.074, 0.0, 0.0], [-0.446, 7.081, 0.0], [0.0, 0.0, 24.316]], "atoms": ["Re 3.81 0.10 0.33", "Re 9.17 3.79 0.57", "Re 8.28 6.29 0.65", "Re 3.09 2.70 0.79", "Re 10.37 1.40 0.83", "Re 7.49 1.85 1.00", "Re 0.55 1.52 1.06", "Re 11.79 3.68 1.21", "Re 1.25 4.21 1.52", "Re 5.39 3.52 1.83", "Re 6.09 6.22 2.05", "Re 12.67 6.22 2.11", "Re 3.47 5.47 2.29", "Re 10.20 5.69 2.30", "Re 4.96 1.08 2.58", "Re 2.33 0.69 2.81", "Re 11.58 1.15 2.93", "Re 8.77 0.53 2.96", "Re 9.73 3.15 3.22", "Re 3.18 3.11 3.45", "Re 0.52 2.70 3.56", "Re 7.07 2.64 3.58", "Re 8.03 5.15 3.96", "Re 1.45 5.24 3.99", "Re 11.82 4.63 4.15", "Re 5.36 4.74 4.19", "Re 6.69 0.15 4.61", "Re 0.24 0.15 4.64", "Re 3.56 6.75 4.76", "Re 10.10 6.71 4.85", "Re 4.98 2.18 5.24", "Re 11.49 2.24 5.31", "Re 8.86 1.70 5.41", "Re 2.25 1.66 5.46", "Re 9.74 4.21 5.86", "Re 3.23 4.24 5.88", "Re 0.54 3.73 6.10", "Re 7.06 3.73 6.10", "Re 8.00 6.28 6.53", "Re 1.50 6.26 6.55", "Re 11.87 5.74 6.65", "Re 5.30 5.72 6.71", "Re 0.16 1.24 7.13", "Re 6.76 1.24 7.13", "Re 4.03 0.75 7.35", "Re 10.54 0.76 7.39", "Re 4.98 3.26 7.83", "Re 11.49 3.26 7.94", "Re 8.79 2.68 7.94", "Re 2.31 2.77 8.04", "Re 9.78 5.42 8.29", "Re 3.13 5.22 8.42", "Re 0.50 4.77 8.65", "Re 7.11 4.79 8.66", "Re 5.35 6.90 9.09", "Re 12.01 6.80 9.09", "Re 2.04 0.30 9.10", "Re 8.47 0.14 9.44", "Re 0.23 2.21 9.61", "Re 6.81 2.34 9.67", "Re 10.59 1.55 9.93", "Re 4.01 1.85 10.03", "Re 9.42 3.79 10.20", "Re 5.00 4.44 10.33", "Re 2.05 3.82 10.66", "Re 3.37 6.38 10.82", "Re 10.51 6.05 10.98", "Re 0.46 5.91 11.10", "Re 11.95 3.76 11.13", "Re 7.41 4.93 11.47", "Re 6.55 0.03 11.49", "Re 1.85 1.27 11.73", "Re 12.32 1.09 11.84", "Re 8.38 2.09 11.85", "Re 5.89 2.69 12.07", "Re 8.82 6.98 12.49", "Re 3.45 3.29 12.73", "Re 4.34 0.79 12.81", "Re 9.54 4.38 12.95", "Re 2.26 5.68 12.99", "Re 5.14 5.23 13.16", "Re 12.08 5.56 13.22", "Re 0.84 3.40 13.37", "Re 11.38 2.88 13.67", "Re 7.23 3.56 13.99", "Re 6.53 0.86 14.21", "Re -0.04 0.86 14.27", "Re 9.16 1.61 14.44", "Re 2.43 1.39 14.45", "Re 7.67 6.00 14.74", "Re 10.30 6.39 14.97", "Re 1.05 5.93 15.09", "Re 3.86 6.56 15.12", "Re 2.90 3.93 15.38", "Re 9.45 3.97 15.61", "Re 12.11 4.38 15.71", "Re 5.55 4.44 15.74", "Re 4.59 1.93 16.12", "Re 11.18 1.84 16.15", "Re 0.81 2.45 16.31", "Re 7.27 2.34 16.35", "Re 5.94 6.93 16.77", "Re 12.39 6.93 16.80", "Re 9.06 0.33 16.92", "Re 2.52 0.37 17.01", "Re 7.65 4.90 17.40", "Re 1.14 4.84 17.47", "Re 3.77 5.38 17.57", "Re 10.37 5.42 17.62", "Re 2.89 2.88 18.02", "Re 9.40 2.84 18.04", "Re 12.09 3.35 18.26", "Re 5.56 3.35 18.26", "Re 4.63 0.81 18.69", "Re 11.13 0.82 18.71", "Re 0.76 1.34 18.81", "Re 7.33 1.37 18.87", "Re 12.47 5.85 19.29", "Re 5.87 5.85 19.29", "Re 8.60 6.33 19.51", "Re 2.09 6.32 19.55", "Re 7.65 3.82 19.99", "Re 1.14 3.82 20.09", "Re 3.84 4.40 20.10", "Re 10.31 4.31 20.20", "Re 2.85 1.66 20.45", "Re 9.49 1.86 20.58", "Re 12.13 2.31 20.81", "Re 5.52 2.30 20.82", "Re 7.28 0.18 21.25", "Re 0.61 0.28 21.25", "Re 10.59 6.78 21.26", "Re 4.16 6.94 21.60", "Re 12.39 4.87 21.77", "Re 5.81 4.74 21.82", "Re 2.04 5.53 22.09", "Re 8.62 5.23 22.18", "Re 3.21 3.29 22.35", "Re 7.63 2.64 22.49", "Re 10.57 3.26 22.82", "Re 9.26 0.70 22.98", "Re 2.12 1.04 23.13", "Re 12.17 1.17 23.26", "Re 0.68 3.33 23.29", "Re 5.22 2.15 23.62", "Re 6.08 7.05 23.64", "Re 10.78 5.81 23.88", "Re 0.31 5.99 23.99", "Re 4.25 4.99 24.01", "Re 6.74 4.40 24.23"]}, "notes_on_the_results": {"doubts": ["The grains are distorted even in their middles (an atom's neighbours lie up to 0.15 Å from their places), so the two boundaries interact. ", "Its other forms may differ from it only in their grains' thickness."]}, "run_times": ["search for the boundary's low forms, on the learned potential NEP89 (in LAMMPS) and the learned potential PET-MAD, 2 runs: 371 to 392 s each on 16 vCPUs (AMD EPYC).", "r²SCAN relaxation of the bulk, in our DFT code (2 atoms): 26 s on 16 vCPUs (AMD EPYC).", "r²SCAN relaxation of one form of the boundary, with single points of it and of the perfect crystal, in our DFT code, 4 runs (76 to 78 atoms): 605 to 1,416 s each on 16 vCPUs (AMD EPYC, Intel Xeon, Intel Xeon 6975P-C).", "r²SCAN relaxation of one form of the boundary, with single points of it and of the perfect crystal, in our DFT code (150 atoms): 417 s on 32 vCPUs (AMD EPYC).", "r²SCAN single points of the bicrystal and the perfect crystal, in our DFT code, 3 runs (78 to 150 atoms): 52 to 82 s each on one H100.", "search for the weakest cut, on the learned potential PET-MAD (150 atoms): 247 s on 16 vCPUs (Intel Xeon).", "r²SCAN relaxation and single point of the cleaved cell, in our DFT code, 3 runs (46 to 150 atoms): 28 to 85 s each on one H100.", "PBEsol relaxation of the bulk, in our DFT code (2 atoms): 17 s on 16 vCPUs (AMD EPYC).", "PBEsol single points of the bicrystal and the perfect crystal, in our DFT code (150 atoms): 55 s on one H100.", "PBEsol single point of the cleaved cell, in our DFT code (150 atoms): 36 s on one H100.", "RPBE relaxation of the bulk, in our DFT code (2 atoms): 18 s on 16 vCPUs (AMD EPYC).", "RPBE single points of the bicrystal and the perfect crystal, in our DFT code (150 atoms): 59 s on one H100.", "RPBE single point of the cleaved cell, in our DFT code (150 atoms): 37 s on one H100.", "search for the perfect crystal's weakest flat cut, on the learned potential PET-MAD (46 atoms): 38 s on 8 vCPUs (AMD EPYC)."]}